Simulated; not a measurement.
{"formula": "YbCmS3", "space_group": "Cmcm", "property": "relaxed structure and formation energy", "method": {"name": "r²SCAN", "program": "dft", "known_error": "On compounds of Pa to Cm in our tests, with or without rVV10, it missed over 50 measured formation enthalpies by 0.07 to 0.08 eV per atom and 147 volumes by 2.2% on average."}, "notes": ["DFT took every step of the relaxation. No distortion of lower symmetry was looked for, except any that an order of spins or orbitals brings, so the crystal may be unstable against one.", "The values with spin–orbit coupling rest on a further run, with no atom moved and the spins started along c. All the others leave it out. With Pa to Cm we haven't tested the coupling's effect on the formation energy against measurement, and it can differ much between functionals and between programs.", "The hull is built from a list of measured and predicted phases of these elements, in the same method. Most of those were relaxed by a learned potential and then loosely by DFT, which in a few left the potential's cell as it was.", "In our tests the cohesive energies of Th to Cm missed by up to 1 eV per atom.", "The density takes Cm's mass number as 247.", "The states at the Fermi level are averaged over about 0.1 eV.", "A label such as S1 counts that element's sites, in the structure's order.", "Rough estimates, from structures that learned potentials relaxed, put some other structures of this formula higher, and DFT didn't calculate them.", "Nearly all the compounds of Cm from which the hull is built are copies of like elements' compounds, so a missing competing phase is likelier than usual.", "r²SCAN binds trivalent Yb too weakly, by about 0.6 eV for each Yb atom beyond its usual error, and divalent YbCl₂ by 0.4, in our tests against measurement. It also puts Yb's filled 4f levels too high, which narrows the gap of a compound of divalent Yb or closes it.", "Curium has no stable isotope, so this crystal is radioactive.", "r²SCAN can give a metal moments that are too large, or that the real one lacks, and can choose the wrong order."], "caution": "Some of these results are doubtful; see the notes after them.", "values": {"formation_energy_eV_per_atom": -2.153, "energy_above_hull_meV_per_atom": 28, "cohesive_energy_eV_per_atom": 5.09, "band_gap_eV": 0.0, "states_at_fermi_level_per_eV_per_atom": 0.43, "unenhanced_sommerfeld_coefficient_mJ_per_K2_per_mol_of_atoms": 1.01, "density_g_per_cm3": 7.49, "volume_Å3_per_atom": 22.91, "magnetic_order": "ferrimagnetic", "kind_of_order_is_decided_in_this_method": false, "net_moment_μB_per_formula_unit": 6.07, "formation_energy_with_spin_orbit_eV_per_atom": -2.16, "band_gap_with_spin_orbit_eV": 0.0, "states_at_fermi_level_with_spin_orbit_per_eV_per_atom": 0.49, "dimensions_of_bonding": 3, "is_polar": false, "nearest_neighbours_Å": {"Yb–S": 2.63, "Cm–S": 2.76}, "neighbours": {"Yb": "6 S (2 at 2.63 and 4 at 2.72 Å) [YbS₆ octahedron, angles 85 to 95°]", "Cm": "8 S (2 at 2.76, 4 at 2.92 and 2 at 3.28 Å)", "S1": "2 Yb at 2.63 Å and 2 Cm at 2.76 Å", "S2": "2 Yb at 2.72 Å and 3 Cm (2 at 2.92 and 1 at 3.28 Å)"}, "shortest_distances_of_other_pairs_Å": {"Yb–Yb": 3.85, "Cm–Cm": 3.85, "Yb–Cm": 3.95}, "lowest_mixture_of_other_formulas": [{"formula": "Yb8S11", "space_group": "Cmcm", "share_of_atoms": 0.475, "formation_energy_eV_per_atom": -2.197, "structure_is_by_analogy": true}, {"formula": "Cm2S3", "space_group": "Pnma", "share_of_atoms": 0.344, "formation_energy_eV_per_atom": -2.266, "structure_is_by_analogy": true}, {"formula": "Cm10S19", "space_group": "P4_2/n", "share_of_atoms": 0.181, "formation_energy_eV_per_atom": -1.977, "structure_is_by_analogy": true}], "energy_above_that_mixture_meV_per_atom": 28}, "structure": {"cell": {"a": 3.853, "b": 12.574, "c": 9.457}, "sites": [["Yb", "4a", 0, 0, 0], ["Cm", "4c", 0, 0.2515, 0.25], ["S", "4c", 0, 0.9089, 0.25], ["S", "8f", 0, 0.356, 0.5675]], "relaxed_in": "r²SCAN", "before_relaxation": {"source": "a guess, made by putting other elements into another crystal's structure, with its cell estimated from like compounds, by learned potentials and a fit to DFT's volumes", "space_group": "Cmcm", "cell": {"a": 3.804, "b": 12.518, "c": 9.452}, "sites": [["Yb", "4a", 0, 0, 0], ["Cm", "4c", 0, 0.2507, 0.25], ["S", "4c", 0, 0.9074, 0.25], ["S", "8f", 0, 0.356, 0.569]]}}, "notes_on_the_results": {"notes": ["Two compounds that might be among its lowest competing phases, Yb₁₁Cm₄S₂₂ (structure by analogy, space group C2/m, with 37 atoms in its primitive cell) and Yb₃CmS₆ (structure by analogy, space group P2_1/m, with 20 atoms in its primitive cell), went uncalculated, so the energy above the hull may be too low.", "Through its 6 S, Yb shares edges with 2 Yb and 6 Cm, and corners with 2 Yb (Yb–S–Yb 128°) and 4 Cm. Through its 8 S, Cm shares faces with 2 Cm, edges with 6 Yb and 4 Cm, and corners with 4 Yb.", "The formation energy is relative to fcc Yb, antiferromagnetic distorted double hcp Cm and orthorhombic S₈.", "The relaxed crystal is itself among the listed phases, one built by analogy with a form of NdYbS₃.", "The magnetic order is undecided, since the lowest states are too close to rank with confidence.", "With an open 4f shell on Yb, the crystal may really have a gap: in our tests r²SCAN left none in NaYbS₂, to which HSE06 gave 2.2 eV."]}, "run_times": {"relaxation_and_ground_state": ["r²SCAN single point (10 atoms, 48 k-points, spin-polarised): 95 s on 4 vCPUs (Intel Xeon).", "r²SCAN single point, 16 runs (spin-polarised): from 20 s (10 atoms, 240 k-points, light settings) to 7.4 min (20 atoms, 210 k-points) on 16 vCPUs, summing to 43 min.", "r²SCAN relaxation, 2 runs (spin-polarised): 3.7 min (10 atoms, 160 k-points, 6 steps) and 12 min (20 atoms, 240 k-points, 5 steps) on 16 vCPUs (Intel Xeon).", "r²SCAN relaxation (20 atoms, 210 k-points, spin-polarised, 5 steps): 18 min on 32 vCPUs (Intel Xeon).", "r²SCAN single point with band energies, 3 runs (10 atoms, 480 k-points, spin-polarised): from 1.7 min (bands at 15 k-points) to 2.2 min (bands at 187 k-points) on 16 vCPUs (Intel Xeon), summing to 6.0 min.", "r²SCAN single point with density of states (10 atoms, 96 k-points, 768-point k-mesh for the density of states, spin-polarised): 50 s on 16 vCPUs (Intel Xeon).", "r²SCAN+SOC single point with density of states (10 atoms, 96 k-points, 768-point k-mesh for the density of states): 3.2 min on 16 vCPUs (AMD EPYC).", "Together these used 28 vCPU-hours."]}}